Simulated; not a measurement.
{"formula": "Ni4RhPt5", "space_group": "P4/mmm", "property": "plasma frequency and Fermi velocity", "method": {"name": "r²SCAN", "program": "The DFT code and BoltzTraP2 26.3.1", "known_error": "In our tests on 28 metals, its plasma frequencies missed the measured ones by 13% in the median and were mostly too high, most of all in the magnets Fe and FeSn, at 1.7 and 2.6 times the measured."}, "notes": ["BoltzTraP2 interpolated the bands from 972 irreducible k-points. The sums over the Fermi surface are at 300 K, without spin–orbit coupling. The plasma frequency is Drude's, unscreened. All electrons are taken to have one mean free path λ, which isn't calculated. Correlations that make electrons heavier are left out.", "These are the figures of the magnetic order that is given, and can change much with that order.", "The remaining notes are on the crystal's structure and ground state.", "The magnetic orders were compared without spin–orbit coupling, which is strong on Rh, and can change which is lowest.", "r²SCAN can give a metal moments that are too large, or that the real one lacks, and can choose the wrong order."], "values": {"plasma_frequency_eV": 6.44, "rms_fermi_velocity_1e5_m_per_s": 4.62, "resistivity_times_mean_free_path_1e-16_ohm_m2": 6.62, "lowest_plasma_frequency_eV": 5.51, "highest_plasma_frequency_eV": 6.86, "resistivity_times_mean_free_path_along_best_axis_1e-16_ohm_m2": 5.78, "resistivity_times_mean_free_path_along_worst_axis_1e-16_ohm_m2": 9.29, "spin_polarisation_of_current_percent": 21}, "structure": {"cell": {"a": 2.714, "c": 18.238}, "sites": [["Ni", "2g", 0, 0, 0.2067], ["Ni", "2g", 0, 0, 0.4022], ["Rh", "1a", 0, 0, 0], ["Pt", "1d", 0.5, 0.5, 0.5], ["Pt", "2h", 0.5, 0.5, 0.109], ["Pt", "2h", 0.5, 0.5, 0.3046]], "relaxed_in": "r²SCAN", "starting_structure": "a calculated one from the Alexandria database"}, "ground_state": {"method": "r²SCAN", "program": "dft", "energy_above_hull_meV_per_atom": 7, "magnetic_order": "ferromagnetic"}, "notes_on_the_results": {"notes": ["The plasma frequency is 6.86 eV in the ab plane and 5.51 along c, with a root mean square of 6.44.", "The resistivity times λ is 5.78 × 10⁻¹⁶ Ω m² in the ab plane and 9.29 along c, with a harmonic mean of 6.62.", "The mean plasma frequency is 5.01 eV for the majority spin and 4.05 eV for the minority spin, which add in squares. In these sums the two spins have 0.21 and 0.78 states per eV and atom, with root-mean-square velocities of 7.78 and 3.28 × 10⁵ m/s. With one relaxation time, the current's spin polarisation is 21%, in favour of the majority spin."]}, "run_times": {"this_property": ["r²SCAN single point with band energies, 10 runs (10 atoms, 676 k-points, spin-polarised): from 21 s (bands at 77 k-points) to 43 s (bands at 320 k-points) on 16 vCPUs (AMD EPYC), summing to 5.2 min.", "BoltzTraP2, band interpolation and Boltzmann transport, 4 runs (10 atoms, 38 bands): from 41 s (180 irreducible k-points) to 47 s (420 irreducible k-points) on 4 vCPUs (AMD EPYC), summing to 3.0 min.", "Together these used 95 vCPU-minutes."]}}